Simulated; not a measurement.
{"formula": "Hf(SO4)2·4H2O", "space_group": "Fddd", "property": "refractive index and optical absorption", "method": {"name": "r²SCAN+rVV10 by independent particles, moved to HSE06's gap, without excitons, local fields, phonons or spin–orbit coupling", "program": "dft", "known_error": "In our tests on 54 crystals with direct gaps over 1.2 eV, it missed the refractive index measured below the gap by 3% on average, while Abbe numbers were about a quarter too high, and absorption near the edge was often only half the measured."}, "notes": ["Local fields would lower the index and the absorption most for light polarised perpendicular to its layers. In our tests on four layered semiconductors, that index less the one within the layers was 0.2 to 0.6 too high, so a large birefringence may be half the real one, and a small one many times too small or of the wrong sign.", "The onsets share the error of HSE06's gap. In our tests on 19 crystals other than halides to which it gave over 6 eV, HSE06 missed the measured gap, mostly an edge of absorption, by 0.65 eV on average, and was usually too narrow.", "Coordinates of k are in the reciprocal axes of the conventional cell.", "The remaining notes are on the crystal's structure and ground state.", "The gap in r²SCAN+rVV10 is typically 20 to 30% too narrow, by our tests."], "structure": {"origin_choice": 2, "cell": {"a": 5.398, "b": 11.646, "c": 25.744}, "sites": [["Hf", "8a", 0.125, 0.125, 0.125], ["H", "32h", 0.0644, 0.2465, 0.9418], ["H", "32h", 0.1168, 0.3562, 0.2751], ["S", "16g", 0.125, 0.125, 0.4315], ["O", "32h", 0.0949, 0.3195, 0.3094], ["O", "32h", 0.0956, 0.0235, 0.8528], ["O", "32h", 0.0967, 0.3564, 0.7135]], "relaxed_in": "r²SCAN+rVV10", "starting_structure": "a measured one from the Crystallography Open Database"}, "values": {"refractive_index_at_long_wavelengths": 1.65, "electronic_permittivity": 2.71, "refractive_index_at_589_nm": 1.66, "refractive_index_at_589_nm_by_polarisation": {"along a": 1.63, "along b": 1.67, "along c": 1.68}, "birefringence_at_long_wavelengths": 0.041, "birefringence_at_589_nm": 0.042, "abbe_number": 73, "onset_of_direct_absorption_at_1_per_μm_eV": 6.8, "onset_above_band_gap_eV": 0.14, "onset_of_direct_absorption_at_10_per_μm_eV": 7.29, "direct_absorption_at_589_nm_per_μm": 0, "efficiency_of_an_ideal_solar_cell_0.5_μm_thick_by_direct_absorption_percent": 0.0}, "ground_state": {"method": "r²SCAN+rVV10", "program": "dft", "energy_above_hull_meV_per_atom": 0, "magnetic_order": "none"}, "notes_on_the_results": {"notes": ["Every transition is moved up by 1.35 eV, which makes the least direct gap 6.68 eV, as in HSE06. The band gap in HSE06 is 6.66 eV, and without phonons nothing is absorbed between the two.", "The transition across r²SCAN+rVV10's least direct gap, at the zone-boundary point k = (0, 1, 0), is weak: its Kane energy 2|p|²/m is 0.02 eV, as a mean over polarisations (0.05 along a, 0.00 along b and 0.00 along c). Several states lie at each end, and the Kane energy is summed over those at one end. The first transition at that point whose mean Kane energy is 1 eV or more lies 0.63 eV higher.", "Some polarisation reaches 1 per μm at 6.74 eV, and at 6.86 eV all of them do, a spread of 0.12 eV. By axis, it is first reached at 6.74 eV along a, 6.86 eV along b and 6.79 eV along c.", "Up to 14 eV, the mean ε₂, smoothed, has peaks of 0.71 at 7.4 eV, 1.9 at 8.5 eV, 1.5 at 10.0 eV and 3.6 at 11.5 eV."]}, "run_times": {"this_property": ["HSE06 single point with band energies (46 atoms, 15 k-points, bands at 5 k-points): 39 s on 16 vCPUs (AMD EPYC).", "r²SCAN+rVV10 single point with independent-particle optics, 2 runs (46 atoms, 48 k-points): 33 s (1 k-point for the optics, 82 empty bands) and 2.9 min (114 empty bands) on 16 vCPUs.", "Together these used 66 vCPU-minutes."]}}